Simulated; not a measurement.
{"formula": "GeAsSe", "space_group": "Pnna", "property": "dielectric response", "method": {"name": "r²SCAN perturbation theory for the field, and r²SCAN+rVV10 finite displacements for the vibrations, at 0 K", "program": "dft", "known_error": "In our tests against measurements, in r²SCAN, electronic permittivities of main-group and closed-shell compounds were typically 4% too high (65 crystals), and static ones under 20 were 4% off (85, mostly measured at room temperature)."}, "notes": ["The indices and the reflectance, at normal incidence, hold well below the gap and above the vibrations, and the polarisability is by Clausius and Mossotti's relation. A single permittivity is a mean over directions, and the single index and the reflectance follow from the mean electronic permittivity. The principal indices are listed lowest first, and the birefringence is their spread.", "Tensors have x along a and y in the plane of a and b, and a Born tensor is that of the atom at its site's listed position, with a row for each direction of the field. An element's sites are numbered in the structure's order.", "The listed frequencies are harmonic, at Γ and transverse, with each degenerate set given once. Stability away from Γ wasn't calculated.", "The remaining notes are on the crystal's structure and ground state.", "The gap in r²SCAN+rVV10 is typically 20 to 30% too narrow, by our tests."], "values": {"static_permittivity": 10.8, "electronic_permittivity": 8.72, "ionic_permittivity": 2.08, "refractive_index": 2.95, "principal_refractive_indices": [2.69, 3.065, 3.088], "birefringence": 0.398, "reflectance_below_the_gap": 0.244, "electronic_polarisability_Å3_per_formula_unit": 13.3, "static_permittivity_tensor": [[12.0, 0, 0], [0, 12.9, 0], [0, 0, 7.46]], "electronic_permittivity_tensor": [[9.4, 0, 0], [0, 9.53, 0], [0, 0, 7.23]], "born_charges_e": [{"site": "Ge1", "mean": 2.01, "tensor": [[2.85, 0.1, 0], [0.54, 2.25, 0], [0, 0, 0.93]]}, {"site": "Ge2", "mean": 1.84, "tensor": [[1.97, 0, 0], [0, 2.61, 0.16], [0, 0.11, 0.94]]}, {"site": "As", "mean": -0.42, "tensor": [[-0.68, -0.59, -0.03], [-0.33, -0.58, -0.06], [-0.26, 0.2, 0]]}, {"site": "Se", "mean": -1.5, "tensor": [[-1.73, 0.34, -0.02], [0.36, -1.84, -0.33], [-0.06, -0.19, -0.94]]}], "infrared_active_frequencies_cm-1": [41, 62, 66, 82, 86, 88, 103, 113, 130, 130, 145, 152, 185, 186, 227, 234, 237, 247, 250, 258, 269, 280, 285, 293, 320], "permittivity_that_each_adds": [0.4, 0.18, 0.01, 0.3, 0.06, 0.0, 0.02, 0.16, 0.07, 0.0, 0.01, 0.0, 0.0, 0.02, 0.0, 0.06, 0.2, 0.29, 0.19, 0.0, 0.0, 0.0, 0.01, 0.06, 0.04], "other_optical_frequencies_cm-1": [26, 33, 43, 43, 52, 53, 62, 75, 78, 85, 87, 87, 89, 104, 111, 115, 117, 128, 137, 148, 149, 184, 186, 190, 193, 210, 210, 227, 229, 229, 234, 239, 249, 253, 260, 266, 267, 269, 280, 283, 284, 284, 291, 323], "highest_polar_longitudinal_frequency_cm-1": 323}, "structure": {"cell": {"a": 5.085, "b": 10.188, "c": 11.907}, "sites": [["Ge", "4c", 0.25, 0, 0.2343], ["Ge", "4d", 0.7052, 0.25, 0.25], ["As", "8e", 0.0785, 0.5855, 0.8688], ["Se", "8e", 0.0716, 0.6566, 0.39]], "relaxed_in": "r²SCAN+rVV10", "starting_structure": "a measured one from the Crystallography Open Database"}, "ground_state": {"method": "r²SCAN+rVV10", "program": "dft", "energy_above_hull_meV_per_atom": 0, "magnetic_order": "none"}, "notes_on_the_results": {"notes": ["Light that passes straight through the layers has indices of 3.065 and 3.088, which differ by 0.022.", "Of the 2.08 that the ions add to the mean permittivity, 0.40 comes from the vibration at 41 cm⁻¹ (kinetic energy 51% Se, 32% As and 17% Ge), 0.30 from that at 82 cm⁻¹ (83% Se and 13% Ge) and 0.29 from that at 247 cm⁻¹ (57% Ge and 35% Se). The polar vibrations' mean frequency, weighted by what each adds and taken over inverse squares, is 75 cm⁻¹.", "The lowest optical vibration's kinetic energy is 46% Se, 32% Ge and 22% As, and the highest one's 65% Ge, 24% Se and 10% As.", "The structure's symmetry forbids piezoelectricity."]}, "run_times": {"this_property": ["r²SCAN+rVV10 finite-difference Γ-point phonons with their ground state (24 atoms, 36 k-points): 22 min on 16 vCPUs (Intel Xeon).", "r²SCAN DFPT permittivity and Born charges with their ground state (24 atoms, 36 k-points, 432-point k-mesh for the field's response in a reduced basis): 17 min on 16 vCPUs (Intel Xeon).", "Together these used 10 vCPU-hours."]}}